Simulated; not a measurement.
{"formula": "CsRb2CaCl5", "space_group": "Immm", "property": "electric field gradients and quadrupole couplings", "method": {"name": "r²SCAN+rVV10", "program": "dft", "known_error": "In our tests on 74 crystals, 83 quadrupole couplings of various elements lay typically 10% from the measured ones, and within 25% four times in five, though small ones can be far off."}, "notes": ["The gradients are for atoms at rest. Vzz is the tensor's principal value of largest size. A coupling is the size of eQVzz/h, for the isotope's tabulated quadrupole moment Q (Stone, IAEA, INDC(NDS)-0833, 2021). A site's number counts its element's sites in the structure's order.", "The remaining notes are on the crystal's structure and ground state.", "The gap of a halide in r²SCAN+rVV10 is typically 25 to 35% too narrow, by our tests."], "values": {"sites": {"Cs": {"Vzz_1e21_V_per_m2": 4.28, "asymmetry": 0.63, "isotope": "133Cs", "quadrupole_coupling_size_MHz": 0.355, "highest_NQR_line_MHz": 0.073}, "Rb": {"Vzz_1e21_V_per_m2": -3.22, "asymmetry": 0.19, "isotope": "87Rb", "quadrupole_coupling_size_MHz": 10.4, "highest_NQR_line_MHz": 5.22}, "Ca": {"Vzz_1e21_V_per_m2": 0.64, "asymmetry": 0.55, "isotope": "43Ca", "quadrupole_coupling_size_MHz": 0.634, "highest_NQR_line_MHz": 0.132}, "Cl1": {"Vzz_1e21_V_per_m2": 2.06, "asymmetry": 0.34, "Vzz_axis": "along a (towards a neighbouring Ca)", "isotope": "35Cl", "quadrupole_coupling_size_MHz": 4.06, "highest_NQR_line_MHz": 2.07}, "Cl2": {"Vzz_1e21_V_per_m2": -1.54, "asymmetry": 0.72, "Vzz_axis": "at 72° to its shortest bond (to Ca)", "isotope": "35Cl", "quadrupole_coupling_size_MHz": 3.03, "highest_NQR_line_MHz": 1.64}}}, "structure": {"cell": {"a": 5.22, "b": 7.587, "c": 15.527}, "sites": [["Cs", "2a", 0, 0, 0], ["Rb", "4j", 0.5, 0, 0.2922], ["Ca", "2c", 0.5, 0.5, 0], ["Cl", "2d", 0.5, 0, 0.5], ["Cl", "8l", 0, 0.2464, 0.3728]], "relaxed_in": "r²SCAN+rVV10", "starting_structure": "a calculated one from the Alexandria database"}, "ground_state": {"method": "r²SCAN+rVV10", "program": "dft", "energy_above_hull_meV_per_atom": 24, "magnetic_order": "none"}, "notes_on_the_results": {"notes": ["By Löwdin's projections, Cl1's p orbital along the axis of Vzz holds 1.81 electrons, and the two across it 1.88 each on average; Cl2's p orbital along the axis of Vzz holds 1.90 electrons, and the two across it 1.88 each on average. These counts move charge from anions to cations, so they compare only between sites with like neighbours, and to about 0.03 electron. In our tests an imbalance of under 0.2 electron followed the gradient poorly."]}, "run_times": {"this_property": ["r²SCAN+rVV10 single point with electric field gradients (9 atoms, 135 k-points): 21 s on 4 vCPUs (Intel Xeon).", "r²SCAN+rVV10 single point (9 atoms, 135 k-points): 29 s on 4 vCPUs (Intel Xeon).", "Together these used 3.3 vCPU-minutes."]}}